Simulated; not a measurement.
{"material": "amorphous SiO₂/largely crystalline HfO₂ with an oxide layer of Ta, at 3.6×10¹⁴ cations/cm²", "family": "thinner and thicker dipole layers between amorphous silica and largely crystalline hafnia", "design": {"dopant": "Ta", "codopant": null, "share": 50, "cations": 4}, "added_cations_1e14_per_cm2": {"Ta": 3.63}, "method": "Learned potentials made this structure. NEP89 quenched the two films, and PET-MAD relaxed them, and then, with every mass set to 25 u, melted the middle of the stack at 5000 K, held it at 3200 K for 4.5 ps, cooled it to 1400 K in 9 ps and then to 100 K, and relaxed it. r²SCAN at 500 eV (PAW, Γ point, dipole correction) then relaxed it for up to 12 steps, towards 0.12 eV/Å. Atoms tagged 0 stayed where the potentials put them, and those tagged 2 moved as one body. The undoped stacks' and crystalline oxides' values were calculated beforehand in the DFT code, with the same PAW files. A threshold shift is the vacuum step of a blank, which is the same stack with a layer of HfO₂, less this stack's. The blank's layer has as many cations as this one. What HSE06 adds to the blank is taken from a blank with eight. No cell was tested for whether bonds still join the silica to the hafnia.", "check_against_measurements": "At this dose the method failed its check. With La, Al and Y, mean shifts from the blank were 0.165 V off, where predicting no shift gives 0.166, though the three came out in the measured order. From the stack with no layer, which wasn't the check's zero, they were 0.05 V off. The measured values were interpolated or scaled from other doses, and the other elements and quantities are unchecked at this one. Measured with Ta alone, in other stacks: about +0.1 V from a cap of unknown dose (Sato et al., VLSI Symposium 2008).", "limits": "There is no silicon channel, gate metal or fixed charge, and the layer was put at the interface by hand. The potentials have no explicit long-range electrostatics. PET-MAD's energies favour large dipoles more than r²SCAN's do, so it probably exaggerates differences between layers. The slab's free faces can set its gap. The melt's height is fixed by an assumed volume for each oxide, which the added thickness mostly repeats.", "note": "This is one small glass. Its step scatters from glass to glass by 0.6 to 1.2 V, depending on the layer, so only the mean of many is a prediction. A state's shares are as the DFT code divides it among the atoms, and another division would give other shares.", "zero_of_the_shifts": "The blank only adds HfO₂ to HfO₂, which should shift nothing, yet its vacuum step lies 0.21 ± 0.05 V from that of the stack with no layer, for an unknown cause. So the zero of these shifts is unsure by about that much, and those from the blank were mostly more negative than the measured ones.", "threshold_shift_of_all_cells_V": {"mean": -0.264, "standard_error": 0.068, "cells": 128, "mean_from_the_stack_with_no_layer": -0.051}, "r2SCAN": {"vacuum_step_hafnia_less_silica_eV": -0.676, "slab_gap_eV": 3.578, "highest_filled_state_shares": {"O": 0.94, "Si": 0.0, "Hf": 0.04, "Ta": 0.02}, "lowest_empty_state_shares": {"O": 0.36, "Si": 0.0, "Hf": 0.07, "Ta": 0.57}, "threshold_shift_V": -0.991, "largest_force_left_eV_per_angstrom": 0.063, "dopants": {"Ta": {"effective_coordination_number": 4.94, "oxygen_bond_angstrom": 1.937, "share_of_its_oxygens_on_Si": 0.06, "share_of_its_oxygens_on_Hf": 0.88}}, "Si_O_Si_bridges": 47, "oxygens_on_one_Si": 2, "O_O_bonds": 0}, "structure_from_the_learned_potentials": {"cell_angstrom": [10.5, 10.5, 28.0], "elements": "O O O Si O O Si O O Si Si Si O O Si Si O Si O Si O Si Si Si O O Si O Si O O O Si Si O O Si O O Si O O Si O O O O O O O O O O Si O Si Si O O Si O O O O O O O O Si O O O O O O O Hf Hf Hf Hf Hf Hf O Hf O Hf O O O O Hf O Hf O O O Hf O O Hf O O O O O O Hf Hf O O O O Hf Hf O O O O O O O O O O Hf O O O O O Hf Hf Hf Hf O Hf O Hf O O O O O Hf O Ta O Ta O O O O Ta O Ta O O O", "tags": "10010000100000111011110111110010001010000100001011110011000110000111010121122221211111121222112222112211111121212121211121222121221122221212122111111111111111", "positions_angstrom": [[1.118, 10.072, 12.599], [1.394, 6.51, 7.364], [8.62, 4.161, 5.106], [0.69, 6.507, 10.889], [8.257, 10.079, 8.646], [5.277, 7.773, 5.578], [3.845, 8.242, 6.146], [9.301, 0.424, 6.545], [5.045, 8.329, 10.098], [4.896, 7.31, 8.857], [1.675, 0.043, 8.732], [8.517, 4.153, 8.234], [9.757, 8.275, 7.278], [2.667, 0.768, 7.695], [7.834, 10.296, 10.155], [6.663, 1.686, 10.84], [6.242, 0.15, 10.367], [6.628, 7.547, 6.432], [4.483, 5.881, 9.545], [2.514, 10.497, 11.823], [4.027, 2.158, 9.85], [7.847, 8.107, 12.102], [4.367, 3.67, 6.149], [4.819, 8.275, 11.714], [8.367, 8.97, 10.863], [10.293, 5.249, 11.329], [8.687, 5.14, 11.257], [0.594, 7.618, 12.053], [2.022, 5.938, 5.981], [6.277, 7.185, 7.999], [6.295, 8.461, 12.45], [3.202, 4.806, 6.015], [3.911, 0.792, 6.684], [8.727, 9.536, 7.196], [6.506, 2.616, 9.502], [3.847, 7.892, 7.75], [0.249, 8.77, 13.107], [3.892, 2.138, 5.726], [4.679, 3.568, 7.738], [0.535, 7.675, 8.084], [0.061, 2.708, 6.275], [8.294, 4.118, 12.46], [7.195, 4.681, 5.777], [7.486, 8.92, 6.364], [1.434, 8.998, 8.328], [0.747, 5.16, 5.264], [8.972, 8.628, 13.266], [3.81, 9.864, 5.904], [0.073, 7.113, 9.527], [8.242, 1.217, 10.965], [6.519, 8.031, 15.596], [3.048, 1.519, 12.203], [7.202, 4.192, 7.315], [10.064, 4.243, 5.926], [8.01, 6.553, 11.738], [3.719, 5.648, 10.98], [5.148, 2.332, 8.667], [7.341, 6.294, 5.716], [0.371, 0.977, 8.531], [4.078, 2.538, 11.43], [2.166, 0.023, 10.254], [2.702, 7.331, 5.392], [9.688, 4.899, 7.377], [8.979, 2.593, 8.351], [5.714, 4.137, 5.299], [2.179, 5.994, 10.679], [3.818, 4.136, 11.569], [8.284, 4.772, 9.73], [9.943, 1.676, 7.399], [4.299, 6.759, 12.02], [5.21, 1.019, 7.68], [3.738, 9.437, 12.102], [10.01, 0.833, 22.894], [3.397, 3.772, 15.301], [6.529, 2.279, 17.894], [1.261, 3.226, 20.878], [3.014, 4.643, 21.359], [1.261, 1.98, 22.465], [8.267, 7.225, 22.469], [8.187, 3.416, 18.672], [6.513, 4.644, 21.358], [8.373, 8.953, 15.416], [3.256, 10.456, 15.235], [8.174, 8.548, 18.739], [1.276, 4.582, 17.177], [2.33, 8.314, 15.669], [9.329, 0.299, 15.514], [8.272, 8.474, 20.886], [8.135, 4.951, 17.352], [1.263, 5.754, 21.078], [10.014, 9.889, 21.372], [1.264, 8.475, 20.885], [1.018, 8.511, 18.761], [1.258, 7.184, 17.206], [10.017, 8.521, 22.848], [3.012, 8.523, 22.842], [8.262, 1.978, 22.464], [3.011, 3.276, 22.834], [5.057, 4.882, 17.139], [6.568, 6.249, 16.693], [10.012, 3.274, 22.839], [4.762, 0.505, 21.075], [9.922, 9.682, 19.202], [9.716, 5.077, 15.214], [6.488, 9.572, 19.36], [2.381, 6.461, 14.974], [3.014, 5.405, 16.417], [4.879, 3.522, 18.624], [4.764, 5.758, 21.07], [5.381, 1.361, 15.805], [6.51, 3.274, 22.829], [1.289, 1.836, 15.84], [3.01, 9.891, 21.368], [4.78, 8.446, 18.702], [3.017, 6.08, 22.887], [3.321, 2.374, 17.848], [8.264, 0.501, 21.079], [10.07, 4.305, 19.081], [4.975, 9.682, 17.177], [6.545, 4.409, 19.339], [3.012, 0.835, 22.89], [0.692, 1.585, 18.53], [1.26, 0.503, 21.08], [4.76, 3.231, 20.875], [6.512, 9.892, 21.367], [3.875, 7.231, 17.262], [6.514, 6.081, 22.886], [7.83, 9.946, 17.211], [8.268, 3.226, 20.877], [8.265, 5.754, 21.075], [1.475, 3.34, 18.748], [3.383, 1.938, 15.893], [4.761, 1.981, 22.459], [4.765, 7.227, 22.465], [10.013, 6.079, 22.891], [10.014, 4.641, 21.363], [3.132, 4.486, 19.257], [1.264, 7.226, 22.47], [8.94, 1.968, 17.4], [6.515, 8.523, 22.839], [9.893, 7.115, 18.945], [4.763, 8.48, 20.883], [6.51, 0.834, 22.888], [10.084, 5.87, 17.344], [8.739, 7.447, 16.718], [8.291, 4.289, 14.398], [6.546, 7.229, 18.444], [7.323, 1.226, 16.342], [0.542, 8.565, 14.657], [2.939, 9.228, 19.224], [1.117, 9.723, 17.049], [7.828, 2.622, 15.1], [5.119, 9.688, 15.355], [6.935, 10.349, 14.797], [0.15, 0.864, 16.848], [6.924, 5.404, 14.807], [5.624, 2.231, 11.956], [4.118, 8.29, 14.654]]}, "structure_after_r2SCAN": {"cell_angstrom": [10.5, 10.5, 28.0], "elements": "O O O Si O O Si O O Si Si Si O O Si Si O Si O Si O Si Si Si O O Si O Si O O O Si Si O O Si O O Si O O Si O O O O O O O O O O Si O Si Si O O Si O O O O O O O O Si O O O O O O O Hf Hf Hf Hf Hf Hf O Hf O Hf O O O O Hf O Hf O O O Hf O O Hf O O O O O O Hf Hf O O O O Hf Hf O O O O O O O O O O Hf O O O O O Hf Hf Hf Hf O Hf O Hf O O O O O Hf O Ta O Ta O O O O Ta O Ta O O O", "tags": "10010000100000111011110111110010001010000100001011110011000110000111010121122221211111121222112222112211111121212121211121222121221122221212122111111111111111", "positions_angstrom": [[1.145, 10.045, 12.602], [1.394, 6.51, 7.364], [8.62, 4.161, 5.106], [0.718, 6.463, 10.848], [8.257, 10.079, 8.646], [5.277, 7.773, 5.578], [3.845, 8.242, 6.146], [9.301, 0.424, 6.545], [5.053, 8.322, 10.095], [4.896, 7.31, 8.857], [1.675, 0.043, 8.732], [8.517, 4.153, 8.234], [9.757, 8.275, 7.278], [2.667, 0.768, 7.695], [7.847, 10.286, 10.159], [6.679, 1.674, 10.826], [6.254, 0.137, 10.36], [6.628, 7.547, 6.432], [4.505, 5.87, 9.524], [2.534, 10.476, 11.82], [4.039, 2.145, 9.853], [7.88, 8.069, 12.074], [4.367, 3.67, 6.149], [4.834, 8.244, 11.713], [8.393, 8.957, 10.848], [10.312, 5.223, 11.31], [8.707, 5.105, 11.243], [0.681, 7.608, 11.973], [2.022, 5.938, 5.981], [6.277, 7.185, 7.999], [6.327, 8.426, 12.423], [3.202, 4.806, 6.015], [3.911, 0.792, 6.684], [8.727, 9.536, 7.196], [6.509, 2.611, 9.495], [3.847, 7.892, 7.75], [0.312, 8.704, 13.072], [3.892, 2.138, 5.726], [4.679, 3.568, 7.738], [0.535, 7.675, 8.084], [0.061, 2.708, 6.275], [8.319, 4.036, 12.396], [7.195, 4.681, 5.777], [7.486, 8.92, 6.364], [1.434, 8.998, 8.328], [0.747, 5.16, 5.264], [9.042, 8.534, 13.219], [3.81, 9.864, 5.904], [0.069, 7.079, 9.505], [8.257, 1.209, 10.951], [6.616, 7.827, 15.537], [3.08, 1.493, 12.209], [7.202, 4.192, 7.315], [10.064, 4.243, 5.926], [8.026, 6.517, 11.711], [3.736, 5.621, 10.953], [5.148, 2.332, 8.667], [7.341, 6.294, 5.716], [0.371, 0.977, 8.531], [4.099, 2.52, 11.435], [2.164, 0.022, 10.254], [2.702, 7.331, 5.392], [9.688, 4.899, 7.377], [8.979, 2.593, 8.351], [5.714, 4.137, 5.299], [2.198, 5.938, 10.614], [3.846, 4.118, 11.554], [8.284, 4.772, 9.717], [9.943, 1.676, 7.399], [4.301, 6.732, 11.993], [5.21, 1.019, 7.68], [3.757, 9.414, 12.078], [10.106, 0.562, 22.799], [3.487, 3.542, 15.162], [6.635, 2.036, 17.8], [1.356, 2.955, 20.783], [3.109, 4.373, 21.264], [1.356, 1.71, 22.371], [8.362, 6.955, 22.374], [8.282, 3.182, 18.583], [6.608, 4.374, 21.264], [8.464, 8.738, 15.389], [3.363, 10.253, 15.096], [8.268, 8.302, 18.652], [1.365, 4.342, 17.068], [2.455, 8.081, 15.577], [9.44, 0.07, 15.443], [8.368, 8.204, 20.792], [8.216, 4.711, 17.252], [1.358, 5.483, 20.984], [10.109, 9.619, 21.277], [1.36, 8.204, 20.791], [1.12, 8.266, 18.666], [1.372, 6.94, 17.122], [10.112, 8.251, 22.754], [3.108, 8.253, 22.747], [8.358, 1.708, 22.369], [3.106, 3.005, 22.739], [5.143, 4.617, 17.047], [6.622, 6.009, 16.622], [10.107, 3.004, 22.744], [4.857, 0.234, 20.98], [10.018, 9.439, 19.087], [9.793, 4.934, 15.121], [6.579, 9.32, 19.259], [2.492, 6.243, 14.879], [3.11, 5.148, 16.306], [4.975, 3.26, 18.541], [4.859, 5.487, 20.976], [5.471, 1.143, 15.717], [6.605, 3.004, 22.735], [1.374, 1.587, 15.763], [3.106, 9.621, 21.273], [4.881, 8.203, 18.612], [3.112, 5.81, 22.792], [3.423, 2.14, 17.724], [8.36, 0.231, 20.985], [10.164, 4.058, 18.98], [5.024, 9.464, 17.099], [6.633, 4.156, 19.242], [3.107, 0.564, 22.795], [0.814, 1.336, 18.46], [1.355, 0.232, 20.986], [4.855, 2.961, 20.781], [6.607, 9.622, 21.272], [4.014, 6.98, 17.138], [6.609, 5.811, 22.792], [7.913, 9.73, 17.136], [8.363, 2.955, 20.783], [8.36, 5.484, 20.98], [1.568, 3.103, 18.648], [3.466, 1.715, 15.775], [4.856, 1.71, 22.365], [4.861, 6.957, 22.37], [10.108, 5.809, 22.796], [10.109, 4.37, 21.269], [3.226, 4.231, 19.16], [1.359, 6.956, 22.375], [9.048, 1.731, 17.324], [6.61, 8.253, 22.744], [9.999, 6.862, 18.872], [4.859, 8.209, 20.788], [6.605, 0.564, 22.793], [10.183, 5.637, 17.268], [8.842, 7.239, 16.674], [8.374, 4.116, 14.337], [6.635, 6.98, 18.364], [7.437, 1.024, 16.243], [0.651, 8.377, 14.583], [3.039, 8.961, 19.129], [1.26, 9.486, 16.968], [7.94, 2.416, 15.007], [5.224, 9.487, 15.284], [7.044, 10.153, 14.729], [0.258, 0.612, 16.791], [6.985, 5.2, 14.74], [5.65, 2.22, 11.949], [4.233, 8.095, 14.538]]}, "run_times": ["melt and quench of 2 cells with the learned potential PET-MAD, 64 runs (158 atoms): 1,997 to 5,531 s each on 4 vCPUs (AMD EPYC, Intel Xeon).", "r²SCAN relaxation, 128 runs (158 atoms): 118 to 1,079 s each on 16 vCPUs (AMD EPYC, Intel Xeon).", "HSE06 single point, 4 runs (158 atoms): 459 to 984 s each on 16 vCPUs (AMD EPYC, Intel Xeon)."]}